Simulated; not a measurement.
{"material": "amorphous Si₈₃Zr₁₇ oxynitride with 70% N", "family": "silicate glasses and oxynitrides", "design": {"base": "Si", "second": "Zr", "second_percent": 17, "third": null, "third_percent": 0, "fourth": null, "fourth_percent": 0, "nitrogen": 70}, "nominal_atomic_percent": {"N": 41.79, "O": 17.91, "Si": 33.45, "Zr": 6.85}, "method": "One cell of this glass, which learned potentials quenched from the melt and DFT then relaxed. One cell's values scatter about the glass's. Springs kept the hot anions from pairing. So fast a quench leaves more disorder than a real glass has, and the composition may really crystallise or unmix. VASP then calculated the cells in r²SCAN+rVV10 at one k-point, without spin. A cell counts as relaxed if no force is over 0.15 eV/Å. A learned potential proposes how the ions follow a strain or a field, and directions in which it slides are pinned. That can leave one cell's modulus a fifth too high. The moduli are Voigt's averages, an upper bound. Neighbours are counted within 1.32 times the cation's usual distance to its three nearest anions, and their means are over the cations. The mean bond length averages each kind of bond's median. The formation energy is from the elements' crystals and molecules, whose runs had their own cutoff and k-meshes, with no correction. The electrons' responses are plain r²SCAN's. The spectrum is of independent electrons on a finer mesh, with the empty bands raised by HSE06's shift. Tauc's line is fitted where α is 30,000 to 200,000 per cm, and no gap is given where it ends well below the cells' lowest transitions. The index is at 633 nm, from ε∞ in a finite field, with that spectrum's dispersion.", "check_against_measurements": {"summary": "Against measurements on dense films and bulk glasses of oxides and oxynitrides, this method's mean error, and its root-mean-square error in a change, were: density 1% low and 5% (45 cases); Young's modulus 18% low and 21% (29 cases); index 1% high and 3% (34 cases); dielectric constant κ 3% low and 37% (76 cases); Tauc gap 13% low and 23% (31 cases, and 1 with no value). Over amorphous materials of all sorts, they were 1% high and 2% for 50 bond lengths, and 1% high and 13% for 53 coordination numbers. No formation energy or thermal conductivity was compared.", "properties": {"density": {"bar": "met", "least_change_taken_as_resolved": "12%"}, "Young's modulus": {"bar": "missed, with an error in a change of 21% (23% among films), against a bar of 11% and 64% for predicting no change", "least_change_taken_as_resolved": "26%"}, "refractive index": {"bar": "missed, with an error in a change of 4.1% among films, against a bar of 3.5% and 19% for predicting no change", "least_change_taken_as_resolved": "7%"}, "dielectric constant κ": {"bar": "missed, with an error in a change of 37% (45% among films), against a bar of 15% and 90% for predicting no change", "least_change_taken_as_resolved": "45%"}, "Tauc gap": {"bar": "missed, with an error in a change of 23%, against a bar of 9% and 39% for predicting no change", "least_change_taken_as_resolved": "26%"}, "mean bond length": {"bar": "missed, with an error in a change of 2.7% among films, against a bar of 2% and 22% for predicting no change", "least_change_taken_as_resolved": "4%"}, "mean coordination number": {"bar": "missed, with an error in a change of 13% (15% among films), against a bar of 10% and 69% for predicting no change", "least_change_taken_as_resolved": "17%"}}}, "atoms_in_the_cell": {"N": 40, "O": 18, "Si": 33, "Zr": 6}, "density_g_per_cm3": 3.301, "youngs_modulus_gpa": 181.915, "mean_coordination": 4.282, "mean_bond_length_angstrom": 1.809, "formation_energy_ev_per_atom": -1.668, "bulk_modulus_gpa": 126.289, "shear_modulus_gpa": 72.193, "failures": [], "structure_from_the_learned_potential": {"cubic_cell_side_angstrom": 10.547, "positions_angstrom": {"N": [[5.412, 1.683, 8.783], [4.035, 5.204, 4.837], [1.98, 9.28, 1.185], [4.215, 9.603, 8.411], [2.66, 6.691, 1.214], [2.853, 0.512, 9.979], [10.491, 0.155, 10.314], [0.355, 7.472, 2.686], [7.5, 1.239, 0.32], [6.612, 6.007, 9.578], [0.308, 6.194, 7.542], [7.677, 4.367, 1.157], [4.67, 8.709, 5.737], [6.526, 6.309, 4.623], [2.147, 10.344, 5.514], [6.493, 3.746, 3.807], [2.096, 4.152, 6.667], [5.18, 7.676, 0.777], [2.284, 7.49, 9.104], [7.022, 8.619, 3.074], [6.348, 0.978, 2.819], [6.869, 9.122, 9.953], [0.754, 8.375, 6.594], [8.689, 7.348, 5.77], [9.054, 5.614, 3.542], [2.861, 7.979, 3.763], [10.205, 3.452, 7.754], [8.197, 0.349, 8.178], [1.451, 4.77, 9.652], [8.108, 7.067, 0.748], [8.347, 2.136, 5.839], [3.477, 1.629, 7.107], [4.612, 4.445, 7.78], [5.603, 2.657, 5.964], [9.265, 8.633, 8.314], [2.332, 2.502, 4.304], [2.865, 6.666, 6.407], [8.086, 4.514, 5.996], [10.477, 4.8, 1.745], [1.5, 5.412, 4.151]], "O": [[9.137, 5.1, 9.549], [0.574, 0.21, 7.799], [9.843, 10.471, 5.686], [4.584, 10.092, 1.625], [8.839, 2.69, 2.612], [6.619, 8.566, 7.384], [3.964, 2.042, 2.259], [8.924, 9.908, 1.933], [4.969, 5.307, 2.331], [7.827, 2.932, 8.891], [10.524, 3.496, 5.096], [10.212, 2.935, 10.457], [2.105, 3.534, 1.452], [7.256, 10.268, 5.567], [4.068, 5.505, 10.205], [3.981, 0.271, 4.2], [1.304, 1.22, 1.841], [4.781, 7.055, 8.129]], "Si": [[1.534, 3.899, 5.046], [5.515, 5.165, 3.955], [9.371, 3.418, 6.228], [2.372, 6.159, 10.098], [4.939, 8.518, 7.395], [0.218, 5.846, 3.112], [4.894, 2.68, 7.406], [9.289, 3.545, 9.162], [2.362, 2.333, 2.519], [0.899, 4.644, 7.889], [1.539, 0.187, 0.448], [4.346, 6.296, 1.216], [9.951, 10.22, 8.795], [9.83, 7.536, 7.014], [7.649, 9.199, 8.476], [0.818, 4.017, 0.541], [7.943, 5.535, 0.004], [7.099, 1.491, 9.212], [3.588, 5.078, 6.523], [1.698, 7.274, 7.485], [0.715, 10.015, 6.342], [7.021, 3.196, 5.395], [3.367, 9.269, 4.839], [8.131, 5.908, 5.041], [3.86, 0.687, 8.594], [5.149, 5.657, 8.839], [1.889, 7.973, 2.219], [4.726, 0.676, 2.766], [2.796, 6.466, 4.677], [8.414, 0.533, 6.225], [6.644, 7.529, 10.482], [3.001, 1.3, 5.462], [8.914, 4.323, 2.323]], "Zr": [[8.814, 7.9, 2.464], [9.323, 1.144, 1.243], [3.572, 8.936, 10.356], [6.703, 9.911, 1.51], [6.741, 8.39, 5.067], [6.49, 2.837, 2.013]]}}, "structure_relaxed_by_dft": {"cubic_cell_side_angstrom": 10.532, "positions_angstrom": {"N": [[5.406, 1.686, 8.773], [4.046, 5.206, 4.813], [1.989, 9.255, 1.157], [4.203, 9.598, 8.416], [2.632, 6.647, 1.221], [2.865, 0.529, 9.986], [10.476, 0.168, 10.306], [0.35, 7.485, 2.693], [7.495, 1.267, 0.33], [6.586, 5.966, 9.613], [0.311, 6.169, 7.503], [7.699, 4.292, 1.162], [4.656, 8.712, 5.741], [6.53, 6.31, 4.555], [2.145, 10.348, 5.503], [6.499, 3.725, 3.776], [2.103, 4.148, 6.648], [5.148, 7.628, 0.806], [2.275, 7.475, 9.086], [6.993, 8.657, 3.073], [6.331, 1.068, 2.77], [6.854, 9.085, 9.961], [0.749, 8.36, 6.573], [8.668, 7.343, 5.749], [9.058, 5.593, 3.533], [2.866, 7.976, 3.749], [10.184, 3.439, 7.747], [8.179, 0.339, 8.182], [1.451, 4.75, 9.616], [8.081, 7.029, 0.794], [8.321, 2.125, 5.861], [3.47, 1.634, 7.111], [4.619, 4.441, 7.757], [5.568, 2.657, 5.926], [9.259, 8.613, 8.303], [2.337, 2.511, 4.296], [2.871, 6.656, 6.394], [8.061, 4.505, 5.968], [10.466, 4.832, 1.707], [1.507, 5.399, 4.127]], "O": [[9.123, 5.104, 9.546], [0.59, 0.199, 7.798], [9.825, 10.46, 5.688], [4.589, 10.063, 1.649], [8.995, 2.674, 2.666], [6.615, 8.557, 7.38], [3.959, 2.052, 2.24], [8.906, 9.89, 1.915], [4.963, 5.193, 2.276], [7.803, 2.94, 8.87], [10.504, 3.493, 5.103], [10.195, 2.93, 10.44], [2.092, 3.526, 1.439], [7.23, 10.265, 5.551], [4.043, 5.475, 10.183], [3.982, 0.281, 4.194], [1.316, 1.201, 1.849], [4.788, 7.053, 8.128]], "Si": [[1.527, 3.899, 5.036], [5.52, 5.142, 3.932], [9.344, 3.413, 6.229], [2.347, 6.147, 10.08], [4.936, 8.518, 7.397], [0.224, 5.849, 3.087], [4.891, 2.68, 7.393], [9.266, 3.544, 9.153], [2.348, 2.334, 2.515], [0.901, 4.619, 7.865], [1.536, 0.186, 0.44], [4.315, 6.247, 1.212], [9.95, 10.196, 8.797], [9.815, 7.514, 7.0], [7.644, 9.171, 8.487], [0.812, 4.021, 0.522], [7.933, 5.504, 0.04], [7.092, 1.497, 9.212], [3.598, 5.067, 6.499], [1.695, 7.26, 7.466], [0.716, 10.001, 6.334], [7.008, 3.173, 5.367], [3.353, 9.261, 4.837], [8.12, 5.898, 5.016], [3.848, 0.701, 8.595], [5.143, 5.648, 8.827], [1.882, 7.964, 2.211], [4.724, 0.684, 2.766], [2.795, 6.462, 4.659], [8.393, 0.524, 6.234], [6.621, 7.499, 10.518], [3.011, 1.318, 5.463], [8.936, 4.279, 2.331]], "Zr": [[8.792, 7.891, 2.493], [9.32, 1.177, 1.272], [3.602, 8.926, 10.355], [6.73, 9.956, 1.507], [6.705, 8.394, 5.047], [6.298, 2.924, 1.95]]}}, "run_times": ["melt and quench on the learned potential PET-MAD-S 1.6 (with VASP's single points, to correct its pressure), 6 runs (97 to 102 atoms): 4,944 to 6,184 s each on 4 vCPUs (AMD EPYC, Intel Xeon).", "r²SCAN+rVV10 relaxation in VASP, 6 runs (97 to 102 atoms): 175 to 527 s each on 16 vCPUs (AMD EPYC, Intel Xeon).", "r²SCAN response to a field in VASP, 4 runs (99 to 102 atoms): 583 to 1,574 s each on 16 vCPUs (AMD EPYC, Intel Xeon).", "r²SCAN+rVV10 force constants in VASP, 4 runs (99 to 102 atoms): 322 to 753 s each on 16 vCPUs (AMD EPYC, Intel Xeon).", "r²SCAN+rVV10 elastic constants in VASP, 6 runs (97 to 102 atoms): 554 to 881 s each on 16 vCPUs (AMD EPYC, Intel Xeon).", "HSE06 levels in VASP, 4 runs (99 to 102 atoms): 94 to 235 s each on 16 vCPUs (AMD EPYC, Intel Xeon).", "r²SCAN optical spectrum in VASP, 4 runs (99 to 102 atoms): 402 to 734 s each on 16 vCPUs (Intel Xeon)."]}